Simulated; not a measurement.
{"formula": "Pd3Ag13", "space_group": "Amm2", "property": "Bader charges", "method": {"name": "r²SCAN, with Bader's analysis of the density", "program": "our DFT code", "known_error": "In our tests on over 100 crystals, our DFT code's and VASP's mean charges of an element differed by 0.01 e in the median, and by about 0.3 e at most, in perchlorates, where our DFT code's match a calculation with all the electrons."}, "notes": ["A Bader charge is not an oxidation state: in a salt it's usually smaller, and in an alloy it also counts how the atoms share the space.", "Our own script averages the atoms' charges, and gives any maximum of the density on a bond between two like atoms of a non-metal or metalloid to those atoms.", "Electrons between the atoms, as in an electride, count as an atom's unless the density has a maximum there."], "structure": {"cell": {"a": 8.172, "b": 8.015, "c": 8.182}, "sites": [["Pd", "2a", 0, 0, 0], ["Pd", "4c", 0.2498, 0, 0.2503], ["Ag", "2a", 0, 0, 0.4982], ["Ag", "2b", 0.5, 0, 0.0022], ["Ag", "2b", 0.5, 0, 0.499], ["Ag", "4c", 0.248, 0, 0.7508], ["Ag", "4d", 0, 0.2464, 0.2494], ["Ag", "4e", 0.5, 0.2479, 0.2505], ["Ag", "8f", 0.2479, 0.2482, 1.0004]], "relaxed_in": "r²SCAN", "starting_structure": "a calculated one from the Alexandria database"}, "values": {"mean_charges_e": {"Pd": -0.21, "Ag": 0.05}, "mean_basin_volumes_Å3": {"Pd": 17.3, "Ag": 16.6}}, "ground_state": {"method": "r²SCAN", "program": "our DFT code", "energy_above_hull_meV_per_atom": 5, "magnetic_order": "none"}, "run_times": {"this_property": ["Our DFT code, r²SCAN single point with Bader charges (16 atoms, 360 k-points): 79 s on 16 vCPUs (Intel Xeon)."]}}